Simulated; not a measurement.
{"formula": "Ca6RuGa2", "space_group": "P-62m", "property": "Mössbauer parameters", "of": {"nucleus": "99Ru"}, "method": {"name": "r²SCAN", "program": "dft", "known_error": "In our tests its isomer shifts missed 11 measured ones by 0.06 mm/s on average, of a range of 1.9."}, "notes": ["The parameters are for atoms at rest. Velocities are for the γ ray of 89.4 keV. The coupling is eQVzz, for the excited level's tabulated quadrupole moment Q of +231 mb (Stone, IAEA, INDC(NDS)-0833, 2021).", "The hyperfine field rests on the calculated magnetic order, leaves out its orbital and dipolar parts, which can be as large, and isn't given as a value. In our tests on two oxides, with parallel spins, it was 0.9 and 2.9 times the measured one.", "The isomer shift is against Ru metal, from the density at the nucleus by a straight line that is fitted to the measured shifts of 11 sites. Four of those are complex ions, which we calculated in salts of our own choice. We haven't compared this nucleus's calculated couplings with measured ones.", "The gradients are those of the magnetic state, whose order, uneven filling of the orbitals or slight distortion can give a site a gradient or an asymmetry that the structure's symmetry forbids."], "caution": "The crystal's structure or ground state is in some doubt; see the notes after the results.", "values": {"sites": {"Ru": {"isomer_shift_mm_per_s": 0.01, "quadrupole_coupling_mm_per_s": -0.02, "Vzz_1e21_V_per_m2": -0.28, "asymmetry": 0, "Vzz_axis": "along c", "contact_hyperfine_field_T": null}}}, "structure": {"cell": {"a": 8.333, "c": 4.176}, "sites": [["Ca", "3f", 0.4046, 0, 0], ["Ca", "3g", 0.7601, 0, 0.5], ["Ru", "1a", 0, 0, 0], ["Ga", "2d", "1/3", "2/3", 0.5]], "relaxed_in": "r²SCAN", "starting_structure": "a calculated one from the Alexandria database"}, "ground_state": {"method": "r²SCAN", "program": "dft", "energy_above_hull_meV_per_atom": 98, "magnetic_order": "ferromagnetic", "kind_of_order_is_decided_in_this_method": false}, "notes_on_the_results": {"notes": ["At Ru the calculation gives a contact hyperfine field of +3.3 T, counted as positive along the crystal's net spin moment.", "By Löwdin's projections, Ru's d orbitals hold 7.91 electrons, and dxy + dx²−y² − (dxz + dyz)/2 − dz² is −0.07, with z along the axis of Vzz. These counts move charge from anions to cations, so they compare only between sites with like neighbours, and to about 0.03 electron. A positive imbalance makes Vzz more positive, but uneven p orbitals, which aren't counted, often outweigh it.", "The remaining notes are on the crystal's structure and ground state.", "The magnetic order is undecided, since the lowest states are too close to rank with confidence. DFT often gives a metal weak moments that the real one lacks, so this one's may not be real."]}, "run_times": {"this_property": ["r²SCAN single point with electric field gradients, 2 runs (9 atoms, spin-polarised): 70 s (960 k-points) and 1.9 min (2,000 k-points) on 16 vCPUs (AMD EPYC).", "r²SCAN single point (9 atoms, 432 k-points, spin-polarised): 3.6 min on 4 vCPUs (AMD EPYC).", "Together these used 64 vCPU-minutes."]}}